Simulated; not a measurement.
{"formula": "LaS2", "space_group": "P2_1/c", "property": "refractive index and optical absorption", "method": {"name": "r²SCAN by independent particles, moved to HSE06's gap, without excitons, local fields, phonons or spin–orbit coupling", "program": "dft", "known_error": "In our tests on 54 crystals with direct gaps over 1.2 eV, it missed the refractive index measured below the gap by 3% on average, while Abbe numbers were about a quarter too high, and absorption near the edge was often only half the measured."}, "notes": ["Local fields, which are strong in a molecule or a molecular ion, would lower the index most along its bonds, and can halve the birefringence. r²SCAN misplaces the f levels of La, so the transitions from or to them are unreliable.", "The onsets share the error of HSE06's gap. In our tests on 150 semiconductors to which it gave 1 to 4 eV, HSE06 missed the measured gap by 0.3 eV on average, and was up to about 1 eV too narrow in ionic ones."], "caution": "Some of these results are doubtful; see the notes after them.", "values": {"refractive_index_at_long_wavelengths": 2.72, "electronic_permittivity": 7.39, "refractive_index_at_589_nm": 2.98, "refractive_index_at_589_nm_by_polarisation": {"at 3° from a": 2.76, "along b": 2.96, "nearly perpendicular to the ab plane": 3.21}, "birefringence_at_long_wavelengths": 0.276, "birefringence_at_589_nm": 0.45, "abbe_number": null, "onset_of_direct_absorption_at_1_per_μm_eV": 2.7, "onset_above_band_gap_eV": 1.37, "onset_of_direct_absorption_at_10_per_μm_eV": 2.78, "direct_absorption_at_589_nm_per_μm": 0.021, "efficiency_of_an_ideal_solar_cell_0.5_μm_thick_by_direct_absorption_percent": 4.1}, "structure": {"cell": {"a": 8.215, "b": 4.149, "c": 8.226, "beta": 90.08}, "sites": [["La", "4e", 0.2232, 0.2082, 0.3695], ["S", "4e", 0.1347, 0.7352, 0.1261], ["S", "4e", 0.4974, 0.65, 0.3954]], "relaxed_in": "r²SCAN", "starting_structure": "a calculated one from the Materials Project"}, "ground_state": {"method": "r²SCAN", "program": "dft", "energy_above_hull_meV_per_atom": 0, "magnetic_order": "none"}, "notes_on_the_results": {"notes": ["Every transition is moved up by 0.42 eV, which makes the least direct gap 1.84 eV, as in HSE06. The band gap in HSE06 is 1.33 eV, and without phonons nothing is absorbed between the two.", "The transition across r²SCAN's least direct gap, at Γ, is forbidden or nearly so: its Kane energy 2|p|²/m is under 0.01 eV. The first transition at that point whose mean Kane energy is 1 eV or more lies 1.44 eV higher.", "Direct absorption that is under 1 per μm, but can still matter in a thick piece, begins at the least direct gap of 1.84 eV.", "The polarisations' onsets lie close together: their spread, from where one reaches 1 per μm to where all do, is 0.06 eV.", "Up to 9 eV, the mean ε₂, smoothed, has peaks of 10 at 4.8 eV and 9.4 at 6.4 eV.", "Light of 589 nm lies above the direct gap, so the index there is the real part of a complex one, which we haven't tested and which can change fast with the wavelength. The mean index rises by 0.3319 from 656 to 486 nm, for an Abbe number of 6.0, which doesn't count, since the crystal absorbs at or near those wavelengths.", "Sunlight (AM1.5G) offers 35.2 mA/cm² above the band gap of 1.33 eV, of which a film 500 nm thick on a mirror, with no reflection at its front, absorbs 4.6. With only the radiative loss of a perfect absorber with that gap, a film's efficiency would be 4.1%. That counts only direct absorption. With so indirect a gap a real film also absorbs with a phonon's help, as silicon does, and could be far more efficient.", "The remaining notes are on the crystal's structure and ground state.", "At its size, the gap in r²SCAN is typically 20 to 40% too narrow, by our tests, and can be under half the real one."]}, "run_times": {"this_property": ["HSE06 single point (12 atoms, 72 k-points): 5.8 min on 16 vCPUs (Intel Xeon).", "r²SCAN single point with independent-particle optics, 2 runs (12 atoms, 108 k-points): 14 s (1 k-point for the optics, 66 empty bands) and 8.0 min (101 empty bands) on 4 vCPUs (AMD EPYC).", "Together these used 2.1 vCPU-hours."]}}